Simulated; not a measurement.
{"material": "YZn on c-BN(110)", "family": "contacts to nitride semiconductors", "design": {"semiconductor": "c-BN", "face": "(110)", "contact": "YZn"}, "name": "YZn on c-BN(110)", "semiconductor": "c-BN", "semiconductor_face": "(110)", "contact": "YZn", "contact_structure": "relaxed from COD 1541248", "contact_space_group": "Pm-3m", "spin": "none, so any magnetic order is left out", "terminating_element": null, "segregated_element": null, "method": "Periodic cells of alternating semiconductor and contact, each with two interfaces and its own orientation of the contact, which takes the strain. The learned potential PET-MAD chose each cell's endings and arrangement. Our DFT code then relaxed all but the semiconductor's middle in r²SCAN (PAW, 480 eV). A barrier joins r²SCAN's Fermi level to the bulk's HSE06 band edges through the electrostatic potential in that middle, with spin–orbit coupling in the valence edge. It and the interface energy are means of the cell's two interfaces. The interface energy is against the bulk semiconductor and the strained contact, whose strain energy is the learned potential's, at the chemical potentials given, which are in the middle of any range that is left free, and against the pure element for any added atoms. That with no reservoir has each cell at the potentials that favour it least, of those that the two crystals allow. A relaxation has settled once its forces are under 0.12 eV/Å and the next step promises under 0.03 eV, or once they are under 0.35 eV/Å and two steps have gained under 0.03 eV.", "check_against_measurements": {"summary": "This method failed its comparison with measurements on such contacts. Against published electron barriers of 13 contacts on GaN and AlN, it was 1.16 eV off (root mean square), though studies of n-type and p-type layers differ by more than that among themselves. Within one study, the difference between two contacts was 1.00 eV off, which is worse than the 0.42 eV of predicting none. AlGaN₂, BN, most compounds and interface energies are unchecked. That comparison came before the search was made to favour stoichiometric faces, and a rerun of most of its cases was still worse than predicting none. The calculated gaps of GaN and AlN are 3.15 and 5.61 eV, against a measured 3.43 (Liu et al., MRS Proceedings) and 6.02 (Physical Review B 82, 075208, 2010). So these values are this method's, and aren't known to be a real contact's.", "properties": {}}, "notes": ["every interface is clean and at 0 K; the search lets the outer 3 to 4 Å of each crystal mix, which for a reactive metal can take up most or all of the contact, as that may be only 11 Å thick", "the search is short and can miss the lowest arrangement, and the barriers have no image lowering or band bending", "the k-mesh is shifted to leave out the zone's centre, so states at a band's very edge aren't sampled; a negative barrier means that the Fermi level lies in the band, and its size is rough", "VASP supplied the band edges' small steps from the k-mesh to the true extrema, and the spin–orbit shift", "in choosing the cells, any more or less N than a stoichiometric face has was priced at whichever end of the semiconductor's range of chemical potentials favours it least"], "electron_barrier_eV": 2.86, "hole_barrier_eV": 2.92, "hse06_band_gap_eV": 5.78, "interface_energy_J_per_m2": 2.55, "interface_energy_with_no_reservoir_J_per_m2": 2.83, "values_are": "means over the cells", "cells_without_a_result": 0, "barrier_standard_error_eV": 0.17, "barrier_standard_error_is": "from the difference between a cell's two interfaces", "chemical_potentials_against_the_elements_eV": {"B": -1.32, "N": -1.32, "Y": -0.41, "Zn": -0.41}, "cells": [{"contact_face": "(100)", "contact_strains_percent": [1.3, -4.5], "area_angstrom2": 36.9, "formula": "B59N61Y15Zn12", "electron_barrier_eV": 2.96, "hole_barrier_eV": 2.82, "interface_energy_J_per_m2": 1.77, "rough_electron_barriers_at_the_semiconductors_upper_and_lower_faces_from_the_field_in_its_middle_eV": [3.43, 2.49], "k_mesh": [6, 4, 1], "largest_force_eV_per_angstrom": 0.316, "relaxation_settled": true, "thickest_mixed_layer_angstrom": 0.5, "contact_atoms": 27, "contact_atoms_over_3.6_angstrom_from_the_semiconductors": 19, "structure_from_the_learned_potential": {"lattice_angstrom": [[-5.11, 0.0, 0.0], [-2.555, -7.227, 0.0], [0.087, 2.333, 36.265]], "species": ["Zn", "Zn", "Zn", "Y", "Y", "Y", "N", "N", "N", "N", "B", "B", "B", "B", "B", "N", "N", "N", "N", "B", "B", "B", "N", "N", "N", "N", "B", "B", "B", "B", "B", "N", "N", "N", "N", "B", "B", "N", "B", "N", "N", "N", "B", "B", "B", "N", "N", "N", "N", "B", "B", "B", "B", "N", "N", "N", "N", "B", "B", "B", "B", "N", "N", "N", "N", "B", "B", "B", "B", "N", "N", "N", "N", "B", "B", "B", "B", "N", "N", "N", "N", "B", "B", "B", "B", "N", "N", "N", "N", "B", "B", "B", "B", "N", "N", "B", "B", "N", "B", "B", "N", "B", "B", "N", "N", "N", "N", "B", "B", "N", "N", "B", "B", "N", "B", "B", "N", "B", "B", "N", "N", "N", "N", "B", "B", "Y", "N", "Y", "Y", "Zn", "Zn", "Zn", "Y", "Y", "Y", "Zn", "Zn", "Zn", "Y", "Y", "Y", "Zn", "Zn", "Zn", "Y", "Y", "Y"], "cartesian_positions_angstrom": [[-1.272, -1.01, -13.304], [-6.318, -5.757, -13.292], [-3.823, -3.46, -13.255], [-3.83, -0.918, -11.838], [-1.274, -3.54, -11.478], [-3.832, -5.94, -10.629], [-2.474, -4.466, -9.676], [-5.185, -4.465, -9.675], [-2.555, -0.992, -9.651], [-5.099, -0.994, -9.648], [-6.384, -5.196, -9.377], [-1.272, -1.657, -9.338], [-3.826, -1.671, -9.316], [-2.558, -3.652, -8.36], [-5.097, -3.654, -8.361], [-6.384, -6.333, -8.332], [-3.83, -2.753, -8.32], [-1.272, -2.72, -8.304], [-3.826, -6.416, -8.277], [-5.091, -7.197, -8.233], [-2.563, -7.197, -8.23], [-3.826, -5.444, -7.05], [-2.556, -4.521, -7.054], [-5.102, -4.526, -7.056], [-5.091, -0.922, -7.016], [-2.567, -0.922, -7.015], [-6.385, -5.404, -6.992], [-1.272, -1.808, -6.983], [-3.829, -1.821, -6.972], [-5.107, -3.623, -5.751], [-2.551, -3.621, -5.75], [-1.275, -2.716, -5.75], [-3.83, -6.324, -5.751], [-3.829, -2.726, -5.748], [-6.384, -6.324, -5.751], [-2.555, -7.222, -5.729], [-5.103, -7.223, -5.726], [-5.109, -4.522, -4.478], [-3.832, -5.425, -4.473], [-2.556, -4.522, -4.478], [-5.108, -0.91, -4.473], [-2.555, -0.91, -4.472], [-1.276, -1.81, -4.464], [-6.385, -5.419, -4.467], [-3.83, -1.813, -4.464], [-6.387, -6.323, -3.194], [-3.832, -6.323, -3.194], [-3.832, -2.71, -3.194], [-1.278, -2.71, -3.194], [-5.11, -3.613, -3.194], [-2.555, -3.613, -3.194], [-2.555, 0.0, -3.194], [0.0, 0.0, -3.194], [-5.11, -4.517, -1.916], [-2.555, -4.517, -1.916], [-2.555, -0.903, -1.916], [-5.11, -0.903, -1.916], [-3.832, -1.807, -1.916], [-1.278, -1.807, -1.916], [-3.832, -5.42, -1.916], [-6.387, -5.42, -1.916], [-3.832, -2.71, -0.639], [-1.278, -2.71, -0.639], [-3.832, -6.323, -0.639], [-6.387, -6.323, -0.639], [-2.555, 0.0, -0.639], [0.0, 0.0, -0.639], [-2.555, -3.613, -0.639], [-5.11, -3.613, -0.639], [-2.555, -0.903, 0.639], [-5.11, -0.903, 0.639], [-2.555, -4.517, 0.639], [-5.11, -4.517, 0.639], [-3.832, -5.42, 0.639], [-6.387, -5.42, 0.639], [-1.278, -1.807, 0.639], [-3.832, -1.807, 0.639], [-3.832, -6.323, 1.916], [-6.387, -6.323, 1.916], [-1.278, -2.71, 1.916], [-3.832, -2.71, 1.916], [-2.555, -3.613, 1.916], [-5.11, -3.613, 1.916], [0.0, 0.0, 1.916], [-2.555, 0.0, 1.916], [-2.555, -4.517, 3.194], [-5.11, -4.517, 3.194], [-5.11, -0.903, 3.194], [-2.555, -0.903, 3.194], [-1.278, -1.807, 3.194], [-3.832, -1.807, 3.194], [-6.387, -5.42, 3.194], [-3.832, -5.42, 3.194], [-1.279, -2.72, 4.45], [-3.836, -2.712, 4.469], [-2.552, -7.203, 4.461], [-5.11, -7.205, 4.466], [-6.387, -6.311, 4.474], [-5.114, -3.625, 4.472], [-2.553, -3.623, 4.471], [-3.833, -6.313, 4.49], [-1.272, -1.79, 5.688], [-3.829, -1.767, 5.688], [-2.536, -0.889, 5.73], [-5.121, -0.885, 5.728], [-5.105, -4.53, 5.769], [-2.554, -4.532, 5.769], [-3.831, -5.418, 5.788], [-6.381, -5.446, 5.8], [-1.274, -2.72, 6.914], [-3.831, -2.696, 6.957], [-2.545, -3.602, 6.998], [-5.115, -3.606, 7.0], [-6.381, -6.393, 7.034], [-5.1, -7.202, 7.03], [-2.549, -7.203, 7.03], [-3.823, -6.296, 7.127], [-3.829, -1.672, 8.022], [-1.275, -1.934, 8.198], [-5.098, -1.025, 8.319], [-2.562, -1.023, 8.318], [-2.551, -4.259, 8.4], [-5.114, -4.263, 8.399], [-3.823, -5.277, 8.5], [-1.278, -3.596, 9.15], [-6.385, -6.127, 9.363], [-3.83, -5.954, 9.846], [-3.858, -3.578, 10.308], [-1.288, -0.92, 10.418], [-6.415, -3.689, 11.829], [-3.823, -1.004, 12.081], [-3.456, -5.822, 12.123], [-1.17, -1.116, 13.926], [-6.197, -5.889, 13.821], [-3.713, -3.478, 13.925], [-3.726, -1.075, 15.692], [-3.665, -5.891, 15.723], [-6.265, -3.5, 15.745], [-1.154, -1.068, 17.536], [-6.248, -5.914, 17.465], [-3.702, -3.488, 17.569], [-3.713, -1.14, 19.36], [-3.702, -5.867, 19.322], [-6.253, -3.461, 19.333], [-1.159, -1.05, 21.158], [-6.264, -5.906, 21.006], [-3.695, -3.519, 21.311]]}, "structure_relaxed_in_r2scan": {"lattice_angstrom": [[-5.11, 0.0, 0.0], [-2.555, -7.227, 0.0], [0.106, 2.217, 36.304]], "species": ["Zn", "Zn", "Zn", "Y", "Y", "Y", "N", "N", "N", "N", "B", "B", "B", "B", "B", "N", "N", "N", "N", "B", "B", "B", "N", "N", "N", "N", "B", "B", "B", "B", "B", "N", "N", "N", "N", "B", "B", "N", "B", "N", "N", "N", "B", "B", "B", "N", "N", "N", "N", "B", "B", "B", "B", "N", "N", "N", "N", "B", "B", "B", "B", "N", "N", "N", "N", "B", "B", "B", "B", "N", "N", "N", "N", "B", "B", "B", "B", "N", "N", "N", "N", "B", "B", "B", "B", "N", "N", "N", "N", "B", "B", "B", "B", "N", "N", "B", "B", "N", "B", "B", "N", "B", "B", "N", "N", "N", "N", "B", "B", "N", "N", "B", "B", "N", "B", "B", "N", "B", "B", "N", "N", "N", "N", "B", "B", "Y", "N", "Y", "Y", "Zn", "Zn", "Zn", "Y", "Y", "Y", "Zn", "Zn", "Zn", "Y", "Y", "Y", "Zn", "Zn", "Zn", "Y", "Y", "Y"], "cartesian_positions_angstrom": [[-1.273, -0.995, -13.338], [-6.325, -5.707, -13.287], [-3.82, -3.358, -13.244], [-3.831, -0.829, -11.826], [-1.272, -3.555, -11.471], [-3.833, -5.881, -10.613], [-2.468, -4.447, -9.649], [-5.192, -4.446, -9.646], [-2.559, -0.973, -9.639], [-5.104, -0.976, -9.644], [-6.385, -5.205, -9.397], [-1.276, -1.626, -9.332], [-3.832, -1.677, -9.343], [-2.562, -3.626, -8.372], [-5.1, -3.626, -8.37], [-6.386, -6.324, -8.319], [-3.831, -2.723, -8.316], [-1.276, -2.684, -8.294], [-3.832, -6.4, -8.269], [-5.098, -7.186, -8.253], [-2.566, -7.186, -8.253], [-3.832, -5.433, -7.061], [-2.556, -4.518, -7.05], [-5.107, -4.516, -7.048], [-5.094, -0.911, -7.011], [-2.569, -0.91, -7.009], [-6.386, -5.4, -7.011], [-1.277, -1.8, -6.984], [-3.831, -1.812, -6.986], [-5.106, -3.621, -5.754], [-2.558, -3.624, -5.754], [-1.278, -2.718, -5.744], [-3.83, -6.321, -5.741], [-3.83, -2.719, -5.746], [-6.388, -6.318, -5.749], [-2.556, -7.219, -5.734], [-5.108, -7.216, -5.735], [-5.108, -4.519, -4.475], [-3.834, -5.423, -4.468], [-2.558, -4.521, -4.474], [-5.108, -0.906, -4.471], [-2.557, -0.904, -4.473], [-1.278, -1.808, -4.462], [-6.387, -5.416, -4.466], [-3.832, -1.811, -4.462], [-6.387, -6.323, -3.194], [-3.832, -6.323, -3.194], [-3.832, -2.71, -3.194], [-1.278, -2.71, -3.194], [-5.11, -3.613, -3.194], [-2.555, -3.613, -3.194], [-2.555, 0.0, -3.194], [0.0, 0.0, -3.194], [-5.11, -4.517, -1.916], [-2.555, -4.517, -1.916], [-2.555, -0.903, -1.916], [-5.11, -0.903, -1.916], [-3.832, -1.807, -1.916], [-1.278, -1.807, -1.916], [-3.832, -5.42, -1.916], [-6.387, -5.42, -1.916], [-3.832, -2.71, -0.639], [-1.278, -2.71, -0.639], [-3.832, -6.323, -0.639], [-6.387, -6.323, -0.639], [-2.555, 0.0, -0.639], [0.0, 0.0, -0.639], [-2.555, -3.613, -0.639], [-5.11, -3.613, -0.639], [-2.555, -0.903, 0.639], [-5.11, -0.903, 0.639], [-2.555, -4.517, 0.639], [-5.11, -4.517, 0.639], [-3.832, -5.42, 0.639], [-6.387, -5.42, 0.639], [-1.278, -1.807, 0.639], [-3.832, -1.807, 0.639], [-3.832, -6.323, 1.916], [-6.387, -6.323, 1.916], [-1.278, -2.71, 1.916], [-3.832, -2.71, 1.916], [-2.555, -3.613, 1.916], [-5.11, -3.613, 1.916], [0.0, 0.0, 1.916], [-2.555, 0.0, 1.916], [-2.555, -4.517, 3.194], [-5.11, -4.517, 3.194], [-5.11, -0.903, 3.194], [-2.555, -0.903, 3.194], [-1.278, -1.807, 3.194], [-3.832, -1.807, 3.194], [-6.387, -5.42, 3.194], [-3.832, -5.42, 3.194], [-1.28, -2.717, 4.454], [-3.836, -2.717, 4.463], [-2.564, -7.209, 4.464], [-5.104, -7.21, 4.465], [-6.389, -6.323, 4.47], [-5.118, -3.624, 4.473], [-2.552, -3.622, 4.473], [-3.834, -6.306, 4.487], [-1.278, -1.797, 5.699], [-3.833, -1.777, 5.695], [-2.538, -0.892, 5.724], [-5.128, -0.893, 5.722], [-5.112, -4.525, 5.771], [-2.549, -4.525, 5.772], [-3.83, -5.404, 5.789], [-6.386, -5.442, 5.797], [-1.278, -2.713, 6.928], [-3.833, -2.689, 6.97], [-2.549, -3.598, 7.025], [-5.118, -3.6, 7.024], [-6.387, -6.398, 7.012], [-5.108, -7.204, 7.025], [-2.554, -7.206, 7.022], [-3.83, -6.292, 7.113], [-3.833, -1.638, 8.004], [-1.276, -1.919, 8.204], [-5.098, -1.0, 8.331], [-2.567, -0.999, 8.328], [-2.557, -4.266, 8.42], [-5.117, -4.277, 8.41], [-3.824, -5.267, 8.487], [-1.287, -3.586, 9.139], [-6.387, -6.121, 9.325], [-3.835, -5.944, 9.845], [-3.885, -3.602, 10.316], [-1.296, -0.893, 10.418], [-6.427, -3.726, 11.849], [-3.831, -1.063, 12.121], [-3.448, -5.812, 12.118], [-1.183, -1.161, 13.941], [-6.167, -5.928, 13.816], [-3.742, -3.514, 13.924], [-3.733, -1.12, 15.732], [-3.638, -5.924, 15.734], [-6.291, -3.546, 15.791], [-1.154, -1.087, 17.555], [-6.231, -5.976, 17.509], [-3.71, -3.529, 17.59], [-3.717, -1.181, 19.368], [-3.677, -5.911, 19.345], [-6.262, -3.504, 19.311], [-1.148, -1.09, 21.167], [-6.248, -5.948, 21.028], [-3.684, -3.564, 21.403]]}}, {"contact_face": "(110)", "contact_strains_percent": [1.3, 1.3], "area_angstrom2": 36.9, "formula": "B64N64Y12Zn12", "electron_barrier_eV": 2.87, "hole_barrier_eV": 2.91, "interface_energy_J_per_m2": 2.99, "k_mesh": [4, 4, 1], "largest_force_eV_per_angstrom": 0.235, "relaxation_settled": true, "thickest_mixed_layer_angstrom": 0.0, "contact_atoms": 24, "contact_atoms_over_3.6_angstrom_from_the_semiconductors": 16, "structure_from_the_learned_potential": {"lattice_angstrom": [[5.11, 3.613, 0.0], [-5.11, 3.613, 0.0], [1.279, -1.774, 36.4]], "species": ["Y", "Y", "Zn", "Zn", "Zn", "Zn", "Y", "Y", "N", "N", "N", "N", "B", "B", "B", "B", "N", "N", "N", "B", "B", "B", "N", "B", "N", "N", "N", "N", "B", "B", "B", "B", "N", "N", "B", "B", "N", "B", "B", "N", "B", "B", "N", "N", "B", "N", "N", "B", "N", "N", "N", "N", "B", "B", "B", "B", "N", "N", "N", "N", "B", "B", "B", "B", "N", "N", "N", "N", "B", "B", "B", "B", "N", "N", "N", "N", "B", "B", "B", "B", "N", "N", "N", "N", "B", "B", "B", "B", "N", "N", "N", "N", "B", "B", "B", "B", "B", "B", "B", "B", "N", "N", "N", "N", "N", "N", "B", "N", "B", "B", "N", "B", "B", "B", "B", "B", "N", "N", "N", "N", "N", "N", "B", "B", "B", "B", "N", "N", "B", "B", "B", "B", "N", "N", "N", "N", "Y", "Y", "Zn", "Zn", "Zn", "Zn", "Y", "Y", "Y", "Zn", "Y", "Zn", "Y", "Zn", "Y", "Zn"], "cartesian_positions_angstrom": [[1.258, 3.102, -14.514], [-3.852, 3.102, -14.514], [-1.297, 1.305, -14.317], [-1.297, 4.919, -14.317], [1.268, 4.9, -12.256], [1.268, 1.287, -12.256], [-1.286, 3.105, -11.687], [3.824, 3.104, -11.686], [-2.56, 2.65, -9.587], [2.553, 2.644, -9.587], [-0.026, 6.255, -9.583], [-0.022, 2.652, -9.583], [-1.291, 1.878, -9.399], [-1.291, 5.479, -9.398], [1.265, 5.578, -9.398], [1.264, 1.966, -9.399], [1.269, 4.486, -8.351], [-3.839, 4.48, -8.356], [-1.288, 4.459, -8.296], [-2.558, 3.593, -8.295], [2.545, 3.594, -8.301], [-0.013, 3.601, -8.298], [3.817, 4.462, -8.305], [-0.015, -0.018, -8.3], [2.544, 2.696, -7.031], [-0.007, 6.309, -7.03], [-0.007, 2.695, -7.03], [-2.563, 2.695, -7.026], [1.269, 5.421, -6.996], [1.271, 1.801, -7.0], [-1.284, 5.411, -6.986], [-1.286, 1.795, -6.989], [1.275, 0.888, -5.756], [1.275, 4.506, -5.754], [2.55, 3.604, -5.74], [-0.007, -0.01, -5.739], [-1.286, 0.89, -5.746], [-0.005, 3.606, -5.736], [-2.557, 3.602, -5.736], [-1.286, 4.503, -5.745], [1.278, 5.42, -4.464], [1.275, 1.803, -4.466], [-0.006, 6.315, -4.475], [-0.004, 2.702, -4.472], [-1.278, 1.8, -4.464], [-2.553, 2.702, -4.474], [2.551, 2.705, -4.478], [-1.284, 5.415, -4.464], [1.278, 4.517, -3.194], [-1.278, 4.517, -3.194], [-1.278, 0.903, -3.194], [1.278, 0.903, -3.194], [-2.555, 3.613, -3.194], [0.0, 0.0, -3.194], [0.0, 3.613, -3.194], [2.555, 3.613, -3.194], [-2.555, 2.71, -1.916], [0.0, 6.323, -1.916], [0.0, 2.71, -1.916], [2.555, 2.71, -1.916], [-1.278, 5.42, -1.916], [1.278, 1.807, -1.916], [1.278, 5.42, -1.916], [-1.278, 1.807, -1.916], [-1.278, 4.517, -0.639], [1.278, 0.903, -0.639], [1.278, 4.517, -0.639], [-1.278, 0.903, -0.639], [-5.11, 3.613, -0.639], [2.555, 3.613, -0.639], [-2.555, 3.613, -0.639], [0.0, 3.613, -0.639], [0.0, 6.323, 0.639], [2.555, 2.71, 0.639], [-2.555, 2.71, 0.639], [0.0, 2.71, 0.639], [1.278, 1.807, 0.639], [-1.278, 1.807, 0.639], [-1.278, 5.42, 0.639], [1.278, 5.42, 0.639], [1.278, 0.903, 1.916], [-1.278, 0.903, 1.916], [-1.278, 4.517, 1.916], [1.278, 4.517, 1.916], [2.555, 3.613, 1.916], [0.0, 3.613, 1.916], [-5.11, 3.613, 1.916], [-2.555, 3.613, 1.916], [2.555, 2.71, 3.194], [0.0, 2.71, 3.194], [0.0, 6.323, 3.194], [-2.555, 2.71, 3.194], [-1.278, 1.807, 3.194], [1.278, 5.42, 3.194], [1.278, 1.807, 3.194], [-1.278, 5.42, 3.194], [-2.555, 3.614, 4.46], [2.555, 3.614, 4.464], [0.001, -0.002, 4.46], [0.003, 3.612, 4.46], [1.277, 4.513, 4.474], [1.276, 0.898, 4.476], [-1.276, 4.507, 4.471], [-1.277, 0.896, 4.474], [2.552, 2.702, 5.742], [-2.559, 2.703, 5.738], [-1.282, 1.802, 5.735], [-0.002, 6.314, 5.749], [-1.281, 5.414, 5.732], [1.278, 5.416, 5.736], [-0.003, 2.702, 5.749], [1.277, 1.802, 5.738], [-2.56, 3.605, 6.986], [2.548, 3.606, 6.99], [-0.004, -0.002, 6.992], [-0.002, 3.612, 6.994], [-1.28, 0.892, 7.026], [-1.279, 4.505, 7.024], [1.268, 4.508, 7.023], [1.269, 0.891, 7.026], [-2.558, 2.658, 8.299], [2.552, 2.657, 8.303], [1.28, 1.789, 8.301], [-1.289, 1.794, 8.297], [1.283, 5.407, 8.294], [-1.286, 5.402, 8.302], [-0.001, 6.293, 8.35], [-0.005, 2.681, 8.352], [0.002, 0.164, 9.4], [0.001, 3.778, 9.401], [2.556, 3.679, 9.405], [-2.554, 3.677, 9.405], [-3.821, 4.458, 9.589], [-1.287, 4.458, 9.588], [3.823, 4.46, 9.58], [1.289, 4.462, 9.58], [2.56, 4.931, 11.68], [-2.55, 4.93, 11.683], [0.004, 6.723, 12.253], [0.003, 3.11, 12.253], [2.544, 3.138, 14.324], [-2.566, 3.138, 14.324], [-0.011, 1.315, 14.51], [-0.011, 4.928, 14.51], [-2.57, 4.943, 16.923], [-0.016, 3.131, 17.009], [2.54, 4.942, 16.923], [-0.015, 6.745, 17.009], [-0.016, 1.323, 19.477], [-2.569, 3.134, 19.389], [-0.016, 4.936, 19.477], [2.541, 3.134, 19.389]]}, "structure_relaxed_in_r2scan": {"lattice_angstrom": [[5.11, 3.613, 0.0], [-5.11, 3.613, 0.0], [1.277, -1.831, 36.455]], "species": ["Y", "Y", "Zn", "Zn", "Zn", "Zn", "Y", "Y", "N", "N", "N", "N", "B", "B", "B", "B", "N", "N", "N", "B", "B", "B", "N", "B", "N", "N", "N", "N", "B", "B", "B", "B", "N", "N", "B", "B", "N", "B", "B", "N", "B", "B", "N", "N", "B", "N", "N", "B", "N", "N", "N", "N", "B", "B", "B", "B", "N", "N", "N", "N", "B", "B", "B", "B", "N", "N", "N", "N", "B", "B", "B", "B", "N", "N", "N", "N", "B", "B", "B", "B", "N", "N", "N", "N", "B", "B", "B", "B", "N", "N", "N", "N", "B", "B", "B", "B", "B", "B", "B", "B", "N", "N", "N", "N", "N", "N", "B", "N", "B", "B", "N", "B", "B", "B", "B", "B", "N", "N", "N", "N", "N", "N", "B", "B", "B", "B", "N", "N", "B", "B", "B", "B", "N", "N", "N", "N", "Y", "Y", "Zn", "Zn", "Zn", "Zn", "Y", "Y", "Y", "Zn", "Y", "Zn", "Y", "Zn", "Y", "Zn"], "cartesian_positions_angstrom": [[1.27, 3.28, -14.546], [-3.84, 3.281, -14.548], [-1.285, 1.487, -14.29], [-1.285, 5.1, -14.291], [1.271, 5.062, -12.323], [1.27, 1.445, -12.323], [-1.282, 3.273, -11.57], [3.826, 3.273, -11.57], [-2.555, 2.678, -9.57], [2.556, 2.678, -9.57], [-0.01, 6.29, -9.568], [-0.009, 2.677, -9.568], [-1.282, 1.816, -9.521], [-1.282, 5.428, -9.52], [1.273, 5.623, -9.373], [1.274, 2.01, -9.372], [1.276, 4.52, -8.334], [-3.838, 4.52, -8.334], [-1.282, 4.492, -8.302], [-2.551, 3.621, -8.332], [2.562, 3.62, -8.329], [-0.013, 3.622, -8.33], [3.83, 4.492, -8.303], [-0.014, 0.005, -8.329], [2.546, 2.714, -7.02], [-0.0, 6.327, -7.02], [-0.002, 2.713, -7.025], [-2.562, 2.713, -7.024], [1.274, 5.43, -7.007], [1.272, 1.816, -7.007], [-1.282, 5.425, -7.026], [-1.282, 1.807, -7.024], [1.279, 0.903, -5.746], [1.271, 4.518, -5.746], [2.551, 3.615, -5.748], [-0.003, 0.003, -5.749], [-1.282, 0.903, -5.748], [-0.007, 3.612, -5.75], [-2.553, 3.611, -5.75], [-1.28, 4.52, -5.751], [1.275, 5.425, -4.466], [1.276, 1.81, -4.467], [-0.003, 6.327, -4.471], [-0.003, 2.712, -4.47], [-1.279, 1.806, -4.471], [-2.555, 2.712, -4.469], [2.556, 2.712, -4.47], [-1.278, 5.419, -4.471], [1.278, 4.517, -3.194], [-1.278, 4.517, -3.194], [-1.278, 0.903, -3.194], [1.278, 0.903, -3.194], [-2.555, 3.613, -3.194], [0.0, 0.0, -3.194], [0.0, 3.613, -3.194], [2.555, 3.613, -3.194], [-2.555, 2.71, -1.916], [0.0, 6.323, -1.916], [0.0, 2.71, -1.916], [2.555, 2.71, -1.916], [-1.278, 5.42, -1.916], [1.278, 1.807, -1.916], [1.278, 5.42, -1.916], [-1.278, 1.807, -1.916], [-1.278, 4.517, -0.639], [1.278, 0.903, -0.639], [1.278, 4.517, -0.639], [-1.278, 0.903, -0.639], [-5.11, 3.613, -0.639], [2.555, 3.613, -0.639], [-2.555, 3.613, -0.639], [0.0, 3.613, -0.639], [0.0, 6.323, 0.639], [2.555, 2.71, 0.639], [-2.555, 2.71, 0.639], [0.0, 2.71, 0.639], [1.278, 1.807, 0.639], [-1.278, 1.807, 0.639], [-1.278, 5.42, 0.639], [1.278, 5.42, 0.639], [1.278, 0.903, 1.916], [-1.278, 0.903, 1.916], [-1.278, 4.517, 1.916], [1.278, 4.517, 1.916], [2.555, 3.613, 1.916], [0.0, 3.613, 1.916], [-5.11, 3.613, 1.916], [-2.555, 3.613, 1.916], [2.555, 2.71, 3.194], [0.0, 2.71, 3.194], [0.0, 6.323, 3.194], [-2.555, 2.71, 3.194], [-1.278, 1.807, 3.194], [1.278, 5.42, 3.194], [1.278, 1.807, 3.194], [-1.278, 5.42, 3.194], [-2.554, 3.613, 4.47], [2.56, 3.613, 4.47], [0.003, 0.0, 4.469], [0.002, 3.617, 4.466], [1.282, 4.517, 4.469], [1.279, 0.905, 4.47], [-1.278, 4.518, 4.47], [-1.273, 0.905, 4.47], [2.556, 2.714, 5.749], [-2.552, 2.715, 5.75], [-1.279, 1.807, 5.749], [0.003, 6.324, 5.752], [-1.278, 5.423, 5.747], [1.283, 5.422, 5.745], [0.0, 2.71, 5.746], [1.281, 1.809, 5.748], [-2.553, 3.617, 7.027], [2.55, 3.616, 7.026], [-0.002, 0.014, 7.009], [0.001, 3.623, 7.007], [-1.28, 0.907, 7.022], [-1.272, 4.521, 7.019], [1.272, 4.524, 7.019], [1.275, 0.907, 7.019], [-2.556, 2.682, 8.302], [2.555, 2.682, 8.302], [1.286, 1.812, 8.329], [-1.286, 1.814, 8.331], [1.285, 5.426, 8.33], [-1.286, 5.424, 8.33], [-0.002, 6.327, 8.333], [0.001, 2.714, 8.334], [0.0, 0.202, 9.371], [0.0, 3.816, 9.373], [2.554, 3.618, 9.52], [-2.555, 3.619, 9.52], [-3.827, 4.483, 9.568], [-1.283, 4.482, 9.569], [3.827, 4.482, 9.568], [1.283, 4.483, 9.568], [2.557, 5.075, 11.57], [-2.552, 5.075, 11.57], [0.006, 6.859, 12.323], [0.007, 3.246, 12.323], [2.544, 3.282, 14.291], [-2.566, 3.281, 14.292], [-0.01, 1.468, 14.547], [-0.01, 5.081, 14.547], [-2.563, 5.071, 16.979], [-0.009, 3.262, 17.063], [2.547, 5.07, 16.979], [-0.008, 6.875, 17.063], [-0.007, 1.468, 19.476], [-2.562, 3.261, 19.391], [-0.008, 5.081, 19.476], [2.548, 3.26, 19.392]]}}, {"contact_face": "(110)", "contact_strains_percent": [1.3, 1.3], "area_angstrom2": 55.4, "formula": "B89N89Y18Zn18", "electron_barrier_eV": 2.74, "hole_barrier_eV": 3.04, "interface_energy_J_per_m2": 2.89, "rough_electron_barriers_at_the_semiconductors_upper_and_lower_faces_from_the_field_in_its_middle_eV": [2.97, 2.52], "k_mesh": [4, 4, 1], "largest_force_eV_per_angstrom": 0.209, "relaxation_settled": true, "thickest_mixed_layer_angstrom": 0.0, "contact_atoms": 36, "contact_atoms_over_3.6_angstrom_from_the_semiconductors": 24, "structure_from_the_learned_potential": {"lattice_angstrom": [[5.11, 3.613, 0.0], [-5.11, 7.227, 0.0], [0.886, -1.011, 34.892]], "species": ["Y", "Y", "Y", "Zn", "Zn", "Zn", "Zn", "Zn", "Zn", "Y", "Y", "Y", "N", "N", "N", "N", "N", "N", "B", "B", "B", "B", "B", "B", "N", "N", "N", "B", "N", "B", "B", "N", "B", "N", "B", "B", "N", "N", "N", "N", "N", "N", "B", "B", "B", "B", "B", "B", "B", "N", "N", "B", "N", "B", "B", "B", "N", "N", "B", "N", "N", "N", "N", "N", "B", "B", "B", "B", "N", "B", "N", "B", "N", "N", "N", "N", "N", "N", "B", "B", "B", "B", "B", "B", "N", "N", "N", "N", "N", "N", "B", "B", "B", "B", "B", "B", "N", "N", "N", "N", "N", "N", "B", "B", "B", "B", "B", "B", "N", "N", "N", "N", "N", "N", "B", "B", "B", "B", "B", "B", "N", "N", "N", "N", "N", "N", "B", "B", "B", "B", "B", "B", "N", "N", "N", "N", "N", "N", "B", "B", "B", "B", "B", "B", "N", "B", "N", "B", "N", "B", "B", "N", "B", "N", "N", "B", "B", "B", "B", "N", "N", "N", "B", "B", "N", "N", "B", "N", "N", "B", "B", "B", "N", "N", "B", "N", "N", "B", "B", "N", "B", "B", "B", "B", "B", "N", "N", "N", "N", "N", "Y", "Y", "Y", "Zn", "Zn", "Zn", "Zn", "Zn", "Y", "Zn", "Y", "Y", "Zn", "Zn", "Zn", "Y", "Y", "Y", "Zn", "Zn", "Zn", "Y", "Y", "Y"], "cartesian_positions_angstrom": [[2.494, 4.004, -14.653], [0.964, 10.251, -14.572], [-0.971, 5.187, -14.614], [-0.215, 2.235, -14.611], [-1.535, 8.402, -14.313], [1.648, 6.896, -14.399], [1.43, 1.775, -12.768], [1.041, 4.923, -12.376], [1.274, 8.396, -12.406], [-1.327, 3.001, -11.744], [-1.384, 6.914, -11.615], [3.971, 3.175, -11.567], [-0.004, 2.655, -9.607], [-2.539, 6.243, -9.589], [-0.023, 6.249, -9.589], [2.561, 6.264, -9.594], [2.574, 2.649, -9.582], [-0.003, 9.879, -9.553], [-1.276, 9.042, -9.46], [-1.27, 1.838, -9.461], [-3.836, 5.579, -9.374], [1.28, 5.587, -9.374], [1.283, 1.99, -9.38], [-1.275, 5.519, -9.334], [1.276, 8.094, -8.341], [1.283, 4.484, -8.343], [-3.83, 8.099, -8.343], [0.002, 3.591, -8.315], [-1.276, 4.458, -8.307], [-2.553, 3.582, -8.302], [2.57, 3.593, -8.304], [-1.274, 8.076, -8.293], [-0.005, 7.216, -8.285], [3.834, 4.468, -8.301], [-2.548, 7.222, -8.287], [5.102, 3.592, -8.293], [0.005, 2.698, -7.033], [-2.559, 6.31, -7.025], [2.552, 6.304, -7.022], [-0.002, 6.305, -7.022], [2.558, 2.696, -7.024], [0.004, 9.925, -7.016], [-1.271, 9.025, -6.991], [1.28, 5.41, -6.99], [-1.276, 1.794, -6.996], [-3.836, 5.419, -6.987], [-1.28, 5.408, -6.978], [1.282, 1.804, -6.987], [-2.558, 3.608, -5.733], [1.282, 0.889, -5.751], [1.279, 4.509, -5.746], [0.0, -0.004, -5.728], [1.272, 8.12, -5.752], [0.008, 3.605, -5.733], [-2.55, 7.223, -5.728], [-0.001, 7.219, -5.726], [-1.274, 8.123, -5.742], [-1.274, 4.5, -5.748], [2.554, 3.606, -5.729], [3.829, 4.505, -5.747], [2.555, 6.321, -4.472], [-0.006, 6.317, -4.47], [0.004, 2.708, -4.472], [-2.555, 6.323, -4.47], [-1.274, 1.806, -4.463], [1.277, 5.422, -4.455], [1.279, 1.804, -4.462], [-1.274, 9.036, -4.454], [0.006, 9.934, -4.466], [-3.829, 5.419, -4.458], [2.553, 2.706, -4.468], [-1.281, 5.415, -4.458], [1.278, 8.13, -3.194], [1.278, 0.903, -3.194], [3.832, 4.517, -3.194], [-1.278, 4.517, -3.194], [-1.278, 8.13, -3.194], [1.278, 4.517, -3.194], [-2.555, 7.227, -3.194], [2.555, 3.613, -3.194], [0.0, 3.613, -3.194], [0.0, 7.227, -3.194], [-5.11, 7.227, -3.194], [-2.555, 3.613, -3.194], [-2.555, 6.323, -1.916], [2.555, 2.71, -1.916], [0.0, 2.71, -1.916], [0.0, 6.323, -1.916], [0.0, 9.936, -1.916], [2.555, 6.323, -1.916], [-1.278, 9.033, -1.916], [-1.278, 1.807, -1.916], [1.278, 5.42, -1.916], [-3.832, 5.42, -1.916], [1.278, 1.807, -1.916], [-1.278, 5.42, -1.916], [-1.278, 8.13, -0.639], [3.832, 4.517, -0.639], [1.278, 4.517, -0.639], [1.278, 8.13, -0.639], [1.278, 0.903, -0.639], [-1.278, 4.517, -0.639], [-5.11, 7.227, -0.639], [0.0, 3.613, -0.639], [-2.555, 3.613, -0.639], [-2.555, 7.227, -0.639], [2.555, 3.613, -0.639], [0.0, 7.227, -0.639], [0.0, 9.936, 0.639], [0.0, 2.71, 0.639], [2.555, 6.323, 0.639], [-2.555, 6.323, 0.639], [2.555, 2.71, 0.639], [0.0, 6.323, 0.639], [1.278, 1.807, 0.639], [1.278, 5.42, 0.639], [-1.278, 5.42, 0.639], [-1.278, 9.033, 0.639], [-1.278, 1.807, 0.639], [-3.832, 5.42, 0.639], [1.278, 0.903, 1.916], [1.278, 4.517, 1.916], [-1.278, 4.517, 1.916], [-1.278, 8.13, 1.916], [3.832, 4.517, 1.916], [1.278, 8.13, 1.916], [2.555, 3.613, 1.916], [-2.555, 3.613, 1.916], [0.0, 7.227, 1.916], [-5.11, 7.227, 1.916], [0.0, 3.613, 1.916], [-2.555, 7.227, 1.916], [2.555, 2.71, 3.194], [2.555, 6.323, 3.194], [0.0, 6.323, 3.194], [0.0, 9.936, 3.194], [0.0, 2.71, 3.194], [-2.555, 6.323, 3.194], [-1.278, 1.807, 3.194], [-1.278, 5.42, 3.194], [-3.832, 5.42, 3.194], [1.278, 1.807, 3.194], [1.278, 5.42, 3.194], [-1.278, 9.033, 3.194], [1.275, 8.131, 4.46], [0.001, 7.233, 4.449], [-1.272, 4.505, 4.463], [0.004, 3.61, 4.452], [-1.282, 8.137, 4.472], [-2.556, 3.615, 4.453], [2.545, 3.61, 4.454], [1.276, 4.516, 4.476], [-2.553, 7.223, 4.466], [3.825, 4.506, 4.478], [1.271, 0.892, 4.486], [-0.006, -0.011, 4.481], [-1.285, 5.425, 5.703], [-1.277, 9.049, 5.709], [1.269, 5.439, 5.713], [-2.552, 6.312, 5.731], [-0.01, 6.321, 5.726], [2.567, 6.307, 5.737], [-1.28, 1.801, 5.717], [1.276, 1.785, 5.728], [-0.004, 2.701, 5.759], [2.532, 2.701, 5.747], [-3.829, 5.408, 5.76], [-0.002, 9.933, 5.785], [1.298, 8.094, 6.976], [-2.573, 3.662, 6.966], [0.041, 7.266, 6.974], [-0.035, 3.646, 7.003], [-1.258, 8.124, 7.002], [-1.302, 4.542, 7.022], [2.521, 3.62, 7.008], [1.254, 4.5, 7.05], [3.805, 4.488, 7.071], [-2.417, 7.075, 7.085], [-0.005, 10.771, 7.137], [-3.813, 7.999, 7.148], [-1.332, 9.186, 8.04], [-1.412, 5.774, 8.066], [-1.319, 1.973, 8.086], [1.227, 1.907, 8.082], [1.248, 5.578, 8.139], [2.476, 2.623, 8.284], [-0.035, 2.655, 8.294], [2.537, 6.316, 8.304], [-0.001, 6.353, 8.293], [-0.185, 9.92, 8.461], [1.325, 8.418, 9.31], [-0.143, 4.117, 10.234], [3.451, 2.998, 10.427], [-1.612, 6.786, 10.472], [2.505, 5.796, 10.638], [0.99, 0.876, 10.802], [-1.982, 4.904, 12.548], [0.321, 9.68, 12.631], [0.752, 6.613, 12.792], [1.636, 3.636, 12.8], [-0.844, 1.831, 12.934], [-2.416, 7.907, 13.026], [2.455, 6.055, 15.363], [0.862, 1.262, 15.402], [-0.796, 7.204, 15.458], [-0.055, 4.279, 15.288], [3.427, 3.068, 15.318], [-3.444, 5.405, 15.301], [1.655, 3.661, 17.758], [0.045, 9.685, 17.815], [-1.705, 4.888, 17.75], [-0.909, 1.851, 17.81], [-2.535, 7.88, 17.809], [0.858, 6.683, 17.987]]}, "structure_relaxed_in_r2scan": {"lattice_angstrom": [[5.11, 3.613, 0.0], [-5.11, 7.227, 0.0], [0.937, -1.056, 34.712]], "species": ["Y", "Y", "Y", "Zn", "Zn", "Zn", "Zn", "Zn", "Zn", "Y", "Y", "Y", "N", "N", "N", "N", "N", "N", "B", "B", "B", "B", "B", "B", "N", "N", "N", "B", "N", "B", "B", "N", "B", "N", "B", "B", "N", "N", "N", "N", "N", "N", "B", "B", "B", "B", "B", "B", "B", "N", "N", "B", "N", "B", "B", "B", "N", "N", "B", "N", "N", "N", "N", "N", "B", "B", "B", "B", "N", "B", "N", "B", "N", "N", "N", "N", "N", "N", "B", "B", "B", "B", "B", "B", "N", "N", "N", "N", "N", "N", "B", "B", "B", "B", "B", "B", "N", "N", "N", "N", "N", "N", "B", "B", "B", "B", "B", "B", "N", "N", "N", "N", "N", "N", "B", "B", "B", "B", "B", "B", "N", "N", "N", "N", "N", "N", "B", "B", "B", "B", "B", "B", "N", "N", "N", "N", "N", "N", "B", "B", "B", "B", "B", "B", "N", "B", "N", "B", "N", "B", "B", "N", "B", "N", "N", "B", "B", "B", "B", "N", "N", "N", "B", "B", "N", "N", "B", "N", "N", "B", "B", "B", "N", "N", "B", "N", "N", "B", "B", "N", "B", "B", "B", "B", "B", "N", "N", "N", "N", "N", "Y", "Y", "Y", "Zn", "Zn", "Zn", "Zn", "Zn", "Y", "Zn", "Y", "Y", "Zn", "Zn", "Zn", "Y", "Y", "Y", "Zn", "Zn", "Zn", "Y", "Y", "Y"], "cartesian_positions_angstrom": [[2.292, 4.034, -14.617], [0.792, 10.238, -14.531], [-1.152, 5.177, -14.514], [-0.385, 2.204, -14.658], [-1.732, 8.422, -14.362], [1.459, 6.927, -14.387], [1.331, 1.774, -12.872], [0.964, 4.994, -12.324], [1.307, 8.462, -12.381], [-1.367, 2.929, -11.733], [-1.381, 7.122, -11.591], [3.893, 3.263, -11.47], [-0.002, 2.699, -9.577], [-2.529, 6.263, -9.594], [-0.024, 6.272, -9.593], [2.554, 6.298, -9.585], [2.561, 2.689, -9.552], [0.009, 9.91, -9.537], [-1.279, 9.016, -9.553], [-1.262, 1.801, -9.563], [-3.842, 5.597, -9.401], [1.285, 5.603, -9.395], [1.28, 2.029, -9.384], [-1.272, 5.562, -9.317], [1.276, 8.123, -8.336], [1.282, 4.528, -8.326], [-3.825, 8.134, -8.334], [0.007, 3.618, -8.344], [-1.274, 4.495, -8.307], [-2.55, 3.611, -8.344], [2.574, 3.625, -8.332], [-1.276, 8.106, -8.296], [-0.01, 7.248, -8.315], [3.839, 4.502, -8.303], [-2.546, 7.252, -8.312], [5.103, 3.623, -8.327], [0.006, 2.717, -7.029], [-2.556, 6.324, -7.022], [2.558, 6.329, -7.031], [0.004, 6.327, -7.022], [2.557, 2.716, -7.019], [0.003, 9.938, -7.015], [-1.278, 9.037, -7.02], [1.286, 5.43, -7.008], [-1.27, 1.804, -7.032], [-3.838, 5.431, -7.006], [-1.275, 5.428, -6.993], [1.282, 1.824, -7.008], [-2.551, 3.612, -5.752], [1.28, 0.905, -5.748], [1.281, 4.517, -5.748], [-0.0, 0.001, -5.746], [1.279, 8.127, -5.75], [0.005, 3.612, -5.752], [-2.556, 7.231, -5.743], [-0.0, 7.229, -5.742], [-1.277, 8.129, -5.744], [-1.275, 4.519, -5.744], [2.562, 3.613, -5.748], [3.835, 4.52, -5.746], [2.556, 6.326, -4.474], [0.003, 6.324, -4.47], [0.001, 2.714, -4.473], [-2.554, 6.323, -4.471], [-1.276, 1.808, -4.47], [1.281, 5.421, -4.467], [1.278, 1.811, -4.466], [-1.278, 9.034, -4.467], [0.001, 9.937, -4.469], [-3.833, 5.422, -4.466], [2.556, 2.712, -4.469], [-1.275, 5.422, -4.463], [1.278, 8.13, -3.194], [1.278, 0.903, -3.194], [3.832, 4.517, -3.194], [-1.278, 4.517, -3.194], [-1.278, 8.13, -3.194], [1.278, 4.517, -3.194], [-2.555, 7.227, -3.194], [2.555, 3.613, -3.194], [0.0, 3.613, -3.194], [0.0, 7.227, -3.194], [-5.11, 7.227, -3.194], [-2.555, 3.613, -3.194], [-2.555, 6.323, -1.916], [2.555, 2.71, -1.916], [0.0, 2.71, -1.916], [0.0, 6.323, -1.916], [0.0, 9.936, -1.916], [2.555, 6.323, -1.916], [-1.278, 9.033, -1.916], [-1.278, 1.807, -1.916], [1.278, 5.42, -1.916], [-3.832, 5.42, -1.916], [1.278, 1.807, -1.916], [-1.278, 5.42, -1.916], [-1.278, 8.13, -0.639], [3.832, 4.517, -0.639], [1.278, 4.517, -0.639], [1.278, 8.13, -0.639], [1.278, 0.903, -0.639], [-1.278, 4.517, -0.639], [-5.11, 7.227, -0.639], [0.0, 3.613, -0.639], [-2.555, 3.613, -0.639], [-2.555, 7.227, -0.639], [2.555, 3.613, -0.639], [0.0, 7.227, -0.639], [0.0, 9.936, 0.639], [0.0, 2.71, 0.639], [2.555, 6.323, 0.639], [-2.555, 6.323, 0.639], [2.555, 2.71, 0.639], [0.0, 6.323, 0.639], [1.278, 1.807, 0.639], [1.278, 5.42, 0.639], [-1.278, 5.42, 0.639], [-1.278, 9.033, 0.639], [-1.278, 1.807, 0.639], [-3.832, 5.42, 0.639], [1.278, 0.903, 1.916], [1.278, 4.517, 1.916], [-1.278, 4.517, 1.916], [-1.278, 8.13, 1.916], [3.832, 4.517, 1.916], [1.278, 8.13, 1.916], [2.555, 3.613, 1.916], [-2.555, 3.613, 1.916], [0.0, 7.227, 1.916], [-5.11, 7.227, 1.916], [0.0, 3.613, 1.916], [-2.555, 7.227, 1.916], [2.555, 2.71, 3.194], [2.555, 6.323, 3.194], [0.0, 6.323, 3.194], [0.0, 9.936, 3.194], [0.0, 2.71, 3.194], [-2.555, 6.323, 3.194], [-1.278, 1.807, 3.194], [-1.278, 5.42, 3.194], [-3.832, 5.42, 3.194], [1.278, 1.807, 3.194], [1.278, 5.42, 3.194], [-1.278, 9.033, 3.194], [1.279, 8.139, 4.462], [0.008, 7.234, 4.462], [-1.274, 4.509, 4.459], [0.0, 3.613, 4.467], [-1.278, 8.138, 4.464], [-2.557, 3.618, 4.464], [2.55, 3.62, 4.466], [1.276, 4.516, 4.472], [-2.551, 7.223, 4.479], [3.836, 4.516, 4.482], [1.279, 0.903, 4.49], [0.001, -0.001, 4.491], [-1.271, 5.43, 5.722], [-1.277, 9.051, 5.716], [1.281, 5.438, 5.742], [-2.539, 6.324, 5.737], [0.009, 6.324, 5.722], [2.565, 6.328, 5.736], [-1.285, 1.819, 5.743], [1.278, 1.802, 5.75], [-0.001, 2.713, 5.756], [2.538, 2.72, 5.743], [-3.821, 5.425, 5.778], [-0.004, 9.943, 5.776], [1.293, 8.106, 6.968], [-2.561, 3.683, 6.992], [0.041, 7.266, 6.995], [-0.02, 3.674, 7.034], [-1.262, 8.131, 6.988], [-1.294, 4.574, 7.026], [2.53, 3.65, 7.039], [1.266, 4.537, 7.057], [3.814, 4.518, 7.066], [-2.443, 7.116, 7.079], [-0.013, 10.794, 7.144], [-3.816, 8.012, 7.154], [-1.328, 9.188, 8.008], [-1.439, 5.788, 8.154], [-1.305, 1.971, 8.157], [1.24, 1.918, 8.114], [1.262, 5.568, 8.254], [2.491, 2.639, 8.238], [-0.015, 2.688, 8.261], [2.552, 6.373, 8.286], [-0.009, 6.388, 8.289], [-0.204, 9.941, 8.457], [1.317, 8.455, 9.273], [-0.307, 4.107, 10.103], [3.316, 2.959, 10.35], [-1.664, 6.767, 10.27], [2.377, 5.681, 10.396], [0.825, 0.842, 10.613], [-2.058, 4.863, 12.543], [0.196, 9.648, 12.563], [0.651, 6.61, 12.691], [1.486, 3.513, 12.758], [-1.034, 1.794, 12.799], [-2.549, 7.819, 12.785], [2.282, 6.051, 15.239], [0.753, 1.282, 15.226], [-0.927, 7.149, 15.305], [-0.194, 4.238, 15.156], [3.311, 3.016, 15.195], [-3.556, 5.392, 15.232], [1.476, 3.605, 17.615], [-0.069, 9.678, 17.745], [-1.81, 4.834, 17.608], [-1.052, 1.814, 17.636], [-2.674, 7.866, 17.673], [0.711, 6.642, 17.822]]}}], "notes_on_the_results": {"notes": ["the search could add or remove atoms at the chemical potentials given, as if from a reservoir, and the interface energy includes what that gained; had the two crystals been their only source, with pure elements left over, the same cells would give 2.83 J/m², or less if those elements reacted in turn"]}, "run_times": ["structure search with the learned potential PET-MAD, 3 runs (147 to 214 atoms): 781 to 1,401 s each on 16 vCPUs (AMD EPYC).", "r²SCAN relaxation in our DFT code, 3 runs (147 to 214 atoms): 242 to 542 s each on 16 vCPUs (Intel Xeon).", "r²SCAN single point in our DFT code (147 atoms): 596 s on 16 vCPUs (Intel Xeon).", "r²SCAN single point in our DFT code, 2 runs (152 to 214 atoms): 118 to 323 s each on 16 vCPUs (Intel Xeon)."]}